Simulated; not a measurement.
{"formula": "NaSrAmWO6", "space_group": "Cm", "property": "effective masses", "method": {"name": "r²SCAN without spin–orbit coupling or phonons, as the bare bands' conductivity masses, averaged over each edge's carriers at 300 K", "program": "The DFT code and BoltzTraP2 26.3.1"}, "notes": ["A carrier's mass is the harmonic mean over directions.", "The distance to the next band is the least at one k-point, among the states within 0.1 eV of the edge.", "A density-of-states mass is that of one band with both spins which would hold as many carriers.", "The moments are held in their order, which a real crystal may have lost at 300 K. Another order, even of nearly the same energy, can halve or double a heavy mass.", "Values are capped at 50 mₑ. A heavier mass is only rough, and the interpolation's noise can make it far too light.", "In reality an actinide's 5f bands are much changed by spin–orbit coupling and by correlation, which are left out, so the figures for any edge that is made of them are only a rough guide.", "Coordinates of k are in the reciprocal axes of the conventional cell.", "The remaining notes are on the crystal's structure and ground state.", "Nearly all the compounds of Am from which the hull is built are copies of like elements' compounds, so a missing competing phase is likelier than usual.", "A partly filled 5f shell has several states in r²SCAN, and a calculation can end in one that is up to 0.1 eV per atom above the lowest, with another gap and another ranking of the magnetic orders. An order of the 5f electrons can distort a crystal far more here than it really does: in our tests it strained a cubic one by 3.5%. In our tests against measurement, r²SCAN bound trivalent americium too weakly, by about 0.8 eV for each Am atom, and tetravalent by 0.4. So it can make americium divalent where it really isn't.", "The ground state's moments on americium are the spins alone, without the orbital moments that spin–orbit coupling brings. In trivalent americium, the usual kind, the orbital moment cancels the spin, so americium may really have no moment.", "r²SCAN puts the filled 5f levels of americium too high and the empty ones too low, so the real gap may be much wider than r²SCAN's, as it was by 1.5 to 2 eV in our tests of three dioxides.", "The ground state's two gaps alone don't show whether spin–orbit coupling has inverted the bands.", "With spin–orbit coupling a gap in r²SCAN is usually too narrow, unless the bands are inverted, so it needn't be nearer the real one than the gap without.", "r²SCAN can choose the wrong magnetic order, or give one to a crystal that really has none."], "caution": "Some of these results are doubtful; see the notes after them.", "values": {"electron_mass_mₑ": 9.0, "electron_masses_by_direction_mₑ": {"at 3° from a": 4.1, "along b": 14, "at 3° from the normal to the ab plane": "over 50"}, "electron_density_of_states_mass_mₑ": 9.0, "effective_density_of_conduction_states_at_300_K_per_cm3": 6.7e+20, "conduction_bottom_at": "zone-boundary point k = (1, 0, 0)", "distance_to_the_next_conduction_band_of_its_spin_eV": 1.57, "distance_to_the_conduction_bottom_of_the_other_spin_eV": 1.62, "hole_mass_mₑ": 7.6, "hole_masses_by_direction_mₑ": {"along c": 3.9, "normal to the bc plane": 13, "along b": 16}, "hole_density_of_states_mass_mₑ": 6.5, "effective_density_of_valence_states_at_300_K_per_cm3": 4.1e+20, "valence_top_at": "near k = (0, 0.3, 0)", "distance_to_the_next_valence_band_of_its_spin_eV": 0.0, "distance_to_the_valence_top_of_the_other_spin_eV": 1.57}, "structure": {"cell": {"a": 9.812, "b": 5.686, "c": 5.777, "beta": 123.88}, "sites": [["Na", "2a", 0, 0, 0], ["Sr", "2a", 0.2467, 0, 0.7337], ["Am", "2a", 0.7516, 0, 0.2777], ["W", "2a", 0.5009, 0, 0.4983], ["O", "2a", 0.2825, 0, 0.1852], ["O", "2a", 0.7185, 0, 0.8416], ["O", "4b", 0.0712, 0.2751, 0.332], ["O", "4b", 0.4419, 0.2488, 0.6496]], "relaxed_in": "r²SCAN", "starting_structure": "a guess, made by putting other elements into another crystal's structure, with its cell estimated from like compounds, by learned potentials and a fit to DFT's volumes"}, "ground_state": {"method": "r²SCAN", "program": "dft", "energy_above_hull_meV_per_atom": 53, "magnetic_order": "ferromagnetic"}, "notes_on_the_results": {"notes": ["Spin–orbit coupling, which is left out, takes much of r²SCAN's gap, so the real masses may be far from these, and even several times lighter.", "Electrons, whose edge lies at the zone-boundary point k = (1, 0, 0): 4.10 mₑ at 3° from a, 14.4 along b and 55 at 3° from the normal to the ab plane, with a harmonic mean of 9.04. Their density-of-states mass, that of one band with both spins which would hold as many carriers as all their valleys do, is 8.96 mₑ. At the edge's own wavevector, the next band of its spin lies 1.60 eV higher. Among the states within 0.1 eV of the edge, that vertical distance falls to about 1.57 eV. The other spin's edge lies about 1.62 eV higher.", "HSE06 puts the conduction bottom at zone-boundary point k = (1, 0, −0.5), so the electrons' masses may differ from these.", "The gap of these bands, 0.50 eV, is well under HSE06's, 3.05, so their edges may be other states than the real ones, or have other shapes.", "The remaining notes are on the crystal's structure and ground state.", "The crystal's relaxation began in space group F-43m with 10 atoms in the primitive cell, and didn't keep that symmetry."], "on_the_method": {"known_error": "We have no test on magnets or on bands as narrow as its electrons' and holes', whose masses depend strongly on the functional, and whose real carriers often hop as small polarons."}}, "run_times": {"this_property": ["r²SCAN single point with band energies, 5 runs (10 atoms, 8×8×8 k-mesh, spin-polarised): from 37 s (bands at 114 k-points) to 2.5 min (bands at 320 k-points) on 16 vCPUs, summing to 8.5 min.", "BoltzTraP2, band interpolation and Boltzmann transport (10 atoms, 4 bands, 372 irreducible k-points): 10 s on 4 vCPUs (AMD EPYC).", "Together these used 2.3 vCPU-hours."]}}